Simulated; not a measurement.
{"formula": "CaCo2GeP", "space_group": "I4mm", "property": "magnetic moments under pressure", "method": {"name": "r²SCAN, from cells of slightly less and more volume with the shape and atoms relaxed, at 0 K", "program": "dft", "known_error": "In our tests of r²SCAN on three strongly magnetic metals, the net moment's fall with pressure was within 12% of the measured one in two of them, but three times too small in YFe₂, and in 29 crystals whose d ln m/d ln V was 1 or more, another meta-GGA found no magnetic order in half, and typically differed by a factor of two in the rest."}, "notes": ["The remaining notes are on the crystal's structure and ground state.", "r²SCAN can give a metal moments that are too large, or that the real one lacks, and can choose the wrong order."], "caution": "The crystal's structure or ground state is in some doubt; see the notes after the results.", "structure": {"cell": {"a": 3.881, "c": 9.962}, "sites": [["Ca", "2a", 0, 0, 0], ["Co", "4b", 0, 0.5, 0.2387], ["Ge", "2a", 0, 0, 0.3671], ["P", "2a", 0, 0, 0.6337]], "relaxed_in": "r²SCAN", "starting_structure": "a calculated one from the Open Quantum Materials Database"}, "values": {"log_moment_slope_with_log_volume": 3.64, "hydrostatic_bulk_modulus_GPa": 98.1}, "ground_state": {"method": "r²SCAN", "program": "dft", "energy_above_hull_meV_per_atom": 0, "magnetic_order": "antiferromagnetic", "kind_of_order_is_decided_in_this_method": false}, "notes_on_the_results": {"notes": ["With 2% less and more volume (steps of 0.02 in ln V), and the shape and atoms relaxed, in the same magnetic order, the pressure changes by +2.10 and −1.82 GPa, which is a bulk modulus of 98.1 GPa. Each 1% of volume changes a by 0.27% and c by 0.46%.", "The integral of the spin density's size, which is 0.30 μB per atom, changes by −7.24% when squeezed and by +7.33% when stretched, so d ln m/d ln V is 3.64.", "The remaining notes are on the crystal's structure and ground state.", "The magnetic order is undecided, since the lowest states are too close to rank with confidence.", "In its magnetic order, a distortion strains the crystal by up to 1.2%, which is averaged out in the structure that is given."]}, "run_times": {"this_property": ["r²SCAN relaxation in a fixed cell, 8 runs (10 atoms, 640 k-points, spin-polarised): from 23 s (1 step) to 44 s (4 steps) on 16 vCPUs (AMD EPYC), summing to 4.6 min."]}}